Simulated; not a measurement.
{"formula": "CaHfV2O8", "space_group": "I-4m2", "property": "second-order optical susceptibility", "method": {"name": "r²SCAN perturbation theory to third order, for the electrons at low frequency with the ions held", "program": "The DFT code, with our own scripts for the figures over directions", "known_error": "In our tests on 17 crystals with gaps over 1.5 eV in r²SCAN, a main entry was typically 15% from the one measured with infrared light and at worst 3 times it, in NaNO₂, and small entries were far rougher."}, "notes": ["The response has local fields but no excitons, and keeps r²SCAN's own gap, which is about 3.0 eV on its k-mesh, though a mesh can miss the band edges.", "d is half of χ⁽²⁾, in Voigt's notation with x, y and z along a, b and c. Symmetry, and Kleinman's at low frequency, gives the entries that aren't listed, and all change sign in the inverted crystal.", "A powder's d is Kurtz and Perry's root mean square over orientations, which ignores phase matching. The largest d is a size, without its sign.", "Miller's ratio is the powder's d over the cube of the mean linear susceptibility.", "The values leave out spin–orbit coupling.", "The remaining notes are on the crystal's structure and ground state.", "In our tests on thirteen oxides of pentavalent V, the gap in r²SCAN was from 13% narrower than the measured one to 30% wider, and more often wider."], "values": {"powder_d_pm_per_V": 1.78, "largest_d_with_pump_and_harmonic_polarised_alike_pm_per_V": 2.43, "light_polarised_for_that_d": "at θ = 55° from z and φ = 0° from x", "d_pm_per_V": {"d31": -2.1}, "refractive_indices_for_light_polarised": {"across c": 2.003, "along c": 2.212}, "miller_ratio_pm_per_V": 0.049}, "structure": {"cell": {"a": 6.985, "c": 6.128}, "sites": [["Ca", "2a", 0, 0, 0], ["Hf", "2c", 0, 0.5, 0.25], ["V", "2b", 0, 0, 0.5], ["V", "2d", 0, 0.5, 0.75], ["O", "8i", 0.1978, 0, 0.6646], ["O", "8i", 0.3219, 0, 0.06]], "relaxed_in": "r²SCAN", "starting_structure": "a calculated one from the Alexandria database"}, "ground_state": {"method": "r²SCAN", "program": "dft", "energy_above_hull_meV_per_atom": 5, "magnetic_order": "none"}, "run_times": {"this_property": ["r²SCAN DFPT Raman tensors and χ⁽²⁾ with their ground state (12 atoms, 4×4×4 k-mesh, further k-points of its own for the field's response): 34 s on 16 vCPUs (Intel Xeon)."]}}